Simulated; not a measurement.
{"formula": "V3CrCo12", "space_group": "P4/mmm", "property": "magnetic ground state among collinear orders", "method": {"name": "r²SCAN", "program": "dft", "known_error": "On metals of V to Ni other than oxides and halides in our tests, it told rightly whether a magnet has a net moment or is an antiferromagnet in 82 of 96, made strong magnets' net moments 14% too large on average, and gave moments to 13 of 22 that have no magnetic order. Its competing phases and elements may have used any of our builds. Put on one zero, their energies agreed within 0.13 meV per atom in nine of ten, but about one magnetic run in fifty ended in another state."}, "notes": ["The moments are spins alone, and a site's is that within a sphere whose radius is about 0.4 of its atom's shortest bond.", "A label such as V1 counts that element's sites, in the structure's order.", "Moments that are too large can reverse the polarisation's sign, as they do in iron.", "r²SCAN puts the magnetic metals Cr, Fe and Co too low in energy beside many of their compounds, so one that has been made can seem unstable, most of all where that element is among its competing phases.", "In our tests r²SCAN made most magnetic metals' net moments too large, a few by over half. A weak moment can be several times too large, and even a large one may not be real."], "caution": "Some of these results are doubtful; see the notes after them.", "values": {"magnetic_order": "ferrimagnetic", "kind_of_order_is_decided_in_this_method": true, "net_moment_μB_per_formula_unit": 6.38, "magnetisation_T": 0.43, "site_moments_μB": {"V1": -1.12, "V2": -1.18, "Cr": -2.65, "Co1": 1.18, "Co2": 1.37, "Co3": 1.13, "Co4": 1.12, "Co5": 1.27}, "spin_polarisation_at_fermi_level_percent": -93, "list_of_orders": [{"order": "the ground state's order (spins opposed in all of the Co4–V2 pairs at 2.47 Å, all of the Co5–Cr pairs at 2.48 Å, all of the Co4–V1 pairs at 2.48 Å and none of the Co3–Co5 pairs at 2.49 Å)", "energy_meV_per_magnetic_atom": 0}, {"order": "spins opposed in all of the Co4–V2 pairs at 2.47 Å, all of the Co5–Cr pairs at 2.48 Å, half of the Co4–V1 pairs at 2.48 Å and half of the Co3–Co5 pairs at 2.49 Å (0.2 to 1.0 μB on only 2/3 of the V)", "energy_meV_per_magnetic_atom": 30}, {"order": "spins opposed in none of the Co4–V2 pairs at 2.47 Å, all of the Co5–Cr pairs at 2.48 Å, all of the Co4–V1 pairs at 2.48 Å and none of the Co3–Co5 pairs at 2.49 Å (0.2 to 0.7 μB on V)", "energy_meV_per_magnetic_atom": 32}, {"order": "Cr and Co opposed to V (spins opposed in all of the Co4–V2 pairs at 2.47 Å, none of the Co5–Cr pairs at 2.48 Å, all of the Co4–V1 pairs at 2.48 Å and none of the Co3–Co5 pairs at 2.49 Å) (0.6 μB on Cr)", "energy_meV_per_magnetic_atom": 36}]}, "structure": {"cell": {"a": 3.519, "c": 14.052}, "sites": [["V", "1a", 0, 0, 0], ["V", "2g", 0, 0, 0.2484], ["Cr", "1b", 0, 0, 0.5], ["Co", "1c", 0.5, 0.5, 0], ["Co", "1d", 0.5, 0.5, 0.5], ["Co", "2h", 0.5, 0.5, 0.2498], ["Co", "4i", 0, 0.5, 0.1247], ["Co", "4i", 0, 0.5, 0.3755]], "relaxed_in": "r²SCAN", "starting_structure": "a calculated one from the Alexandria database"}, "ground_state": {"method": "r²SCAN", "program": "dft", "energy_above_hull_meV_per_atom": 79}, "notes_on_the_results": {"notes": ["By their coarse meshes of k-points, the list's energies can be several meV off.", "The polarisation is averaged over about 0.1 eV, and is negative since it favours the minority spin.", "Spins are opposed in all of the Co4–V2 pairs at 2.47 Å and in none of the Co2–Co5 pairs at 2.48 Å.", "This is the lowest state found from 78 collinear starts. The list's distances and energies, per V or Cr or Co atom, are from rougher runs with fewer k-points, on the structure relaxed from parallel spins. Some spins of a parallel start turned over by themselves, so there is no relaxed parallel state to compare with. The list leaves out further states, from +33 up."]}}